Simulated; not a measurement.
{"what": "Modifying a surface, as before an etch: added I, on bare Ag(111)", "coverage": "1 I atom in the cell, which is 1.2 per nm², or 1/12 for each (1×1) cell of the unreconstructed face", "series": "The coverage changes, through 1, 3, 4, 6, 9 and 12 in the cell.", "method": "Plane-wave PAW DFT in our DFT code, with a smooth cutoff centred on 570 eV, a shifted 4×4 mesh, a dipole correction, and Gaussian smearing of 0.2 eV, extrapolated to zero. Slabs and gases were relaxed in r²SCAN+rVV10. RPBE and rev-vdW-DF2 are single points on the r²SCAN+rVV10 structures and lattice, and of those only rev-vdW-DF2 has dispersion. The cell keeps the untreated lattice, so a modified layer can be strained. Energies have no zero-point, thermal or spin–orbit terms, and none is a barrier. Each slab's energy had a search for lower electronic states, spin-polarised ones included. Each gas is the lowest of a few shapes, in each functional's own lowest spin, which needn't be the measured ground state.", "starting_surface": "Ag₆₀, over 86.3 Å². The slab was cut from the bulk crystal, with 5 atomic layers. The lowest 2 are held at the bulk's places.", "search": "Basin hopping with short anneals, on the learned potentials PET-MAD-XS and PET-MAD-S (1.6), which have no spin, tried 8,296 structures, with the added atoms on the surface, in its bonds and beneath it. The lowest structures with other added elements were also tried here, first on a learned potential. The surface's own atoms could move, but none was added or lost. A structure didn't count if a molecule had come off, if two like added atoms had bonded, if one lay among the held atoms, or if it stood over 6 Å above the starting top. DFT calculated 3 of them and relaxed 3, with PET-MAD-S choosing the optimiser's steps. DFT ranked them without spin, apart from the few that had a search for lower states. The lowest in this cell needn't be the real surface's form, nor one that it can reach.", "known_errors": "This kind's check against measurements passed for structures, and missed for energies and levels. In r²SCAN+rVV10, 25 bond lengths of adatoms on metals, Si and Ge were off by a mean 1.3% (0.03 Å), and the commonest site was right in all 30 layers, though for I on Ni(100) the lowest structure was a rebuilt one, and not the measured overlayer. It overbound H, O, Cl and I on metals by a mean 12% of the bond to the free atom (0.41 eV in 14 cases, against a mark of 8%), and by 28% in the four with a halogen. On those 14, rev-vdW-DF2 erred by 12% and RPBE by 5%. They take the lowest calculated coverage, which can be below the measured one. In r²SCAN+rVV10, eight changes of a work function, ionisation energy or electron affinity were off by a mean 38% (0.51 eV, against a mark of 25%), and 11 of 12 measured signs were right. The largest error was 87% (2.6 eV), for O on diamond, where the search found a rebuilt layer that the real surface needn't have. Against nine measured enthalpies of reactions among main-group gases, the bare electronic energies were off by a mean 2% (0.16 eV) in r²SCAN+rVV10, 8% in RPBE, 5% in rev-vdW-DF2 and 2% in HSE06. Against four of tungsten's fluorides, which also lack spin–orbit coupling, r²SCAN+rVV10 overbound by a mean 7% (0.9 eV). Removal energies haven't been checked against measurements, and aren't etch rates. They can jump by several eV between coverages, with how well the hole heals. Of about 1,600 whose remaining atoms another calculation also reached, a fifth were over 10% lower with the rest in its lowest known form. RPBE's removal energies can be far below the others'. In one test each on Si, TiN and HfO₂, relaxing the slabs in RPBE at its own volume raised them by 1, 5 and 19% (up to 0.65 eV), which closed under a fifth of that difference. A second search, twice as hard and from another seed, ended over 0.05 eV a cell above or below the first in 3 of 78 plain overlayers, and in 33 of 76 rebuilt layers. Those 33 differed by a median 3% of the mean reaction energy (0.04 eV), and four by over 10%. On the same structures and one k-point, VASP differed from our DFT code by a mean 0.7% in both 173 reaction energies (0.01 eV) and 100 removal energies (0.03 eV). ", "lowest_structure_in_r²SCAN+rVV10": "The added atoms lie on the surface, and break none of its back bonds.", "reaction_energies_eV (negative is downhill)": [{"reaction": "1/2 I₂(g) → I(surface)", "mean_from_the_starting_surface": {"r²SCAN+rVV10": -1.84, "rev-vdW-DF2": -1.49}, "methods_on_its_sign": "they agree"}, {"reaction": "I(g) → I(surface)", "mean_from_the_starting_surface": {"r²SCAN+rVV10": -2.88, "rev-vdW-DF2": -2.6}, "methods_on_its_sign": "they agree"}, {"reaction": "HI(g) → I(surface) + 1/2 H₂(g)", "mean_from_the_starting_surface": {"r²SCAN+rVV10": -1.79, "rev-vdW-DF2": -1.48}, "methods_on_its_sign": "they agree"}], "taking_off_an_atom": {"about": "The energy to take one atom of the surface into the gas, alone or with ligands from within 5 Å. PET-MAD-S ranked up to 12 unlike atoms that have enough within that reach, mostly with only their own and the nearest others, and DFT relaxed what the easiest of those left behind. That had no further search, so each value is an upper bound on its reaction's energy in this cell. A lone atom was taken from a modified site. Bonds and moves are net changes, since a like atom can drop into the hole. Only these products were tried.", "from_this_surface": [{"leaves_as": "Ag(g)", "its_unpaired_electrons_in_r²SCAN+rVV10": 1, "energy_eV": {"r²SCAN+rVV10": 3.52, "RPBE": 2.25, "rev-vdW-DF2": 3.08}, "methods_on_the_sign": "they agree", "bonds_cut": {"Ag–Ag": 9, "Ag–I": 1}, "net_bonds_gained_by_the_rest": {"Ag–I": 4}, "atoms_tried": 1, "largest_move_of_the_rest_Å": 1.91}, {"leaves_as": "AgI(g)", "its_unpaired_electrons_in_r²SCAN+rVV10": 0, "energy_eV": {"r²SCAN+rVV10": 4.0, "RPBE": 2.04, "rev-vdW-DF2": 3.37}, "methods_on_the_sign": "they agree", "bonds_cut": {"Ag–Ag": 9, "Ag–I": 2}, "its_ligands": "It had 1 of its 1 ligand already.", "atoms_tried": 3, "largest_move_of_the_rest_Å": 0.08}], "from_the_starting_surface": [{"leaves_as": "Ag(g)", "its_unpaired_electrons_in_r²SCAN+rVV10": 1, "energy_eV": {"r²SCAN+rVV10": 3.88, "RPBE": 2.57, "rev-vdW-DF2": 3.41}, "methods_on_the_sign": "they agree", "bonds_cut": {"Ag–Ag": 9}, "atoms_tried": 1, "largest_move_of_the_rest_Å": 0.06}]}, "the_modified_layer": {"about": "All in r²SCAN+rVV10, as means over each group. For the surface's own atoms, two numbers are the values before and after the modification. Bonds are judged by distance. A back bond joins two of the starting surface's atoms, other than H and terminal groups, and counts as broken once it's 25% longer or another atom has gone into it. ICOHP (more negative for a stronger covalent bond, and not a bond energy) and the bond order ICOBI come from our DFT code's own, still provisional projection, and compare only between bonds of the same elements. Bader's charges are left out where their basins are in doubt. Löwdin's depend on the projection, and show only trends.", "added_atoms": [{"atoms": "1 I, bonded to 3 Ag, in an fcc hollow", "height_over_those_Å": 2.32, "Bader_charge_e": -0.34, "Löwdin_charge_e": -0.4, "I–Ag": {"length_Å": 2.889, "ICOHP_eV": -0.92, "ICOBI": 0.17}}], "lowest_and_highest_added_atom_over_the_starting_top_Å": [2.32, 2.32], "mean_distance_to_the_nearest_like_added_atom_Å": {"I": 9.99}, "the_surface's_atoms": [{"atoms": "3 Ag, bonded to 1 I of the added atoms", "rise_Å": 0.0, "Bader_charge_e": [-0.02, 0.06], "change_of_Löwdin_charge_e": 0.13, "back_bonds_an_atom": {"before": 9.0, "kept": 9.0}, "kept_back_bonds": {"to": "Ag", "length_Å": [2.881, 2.901], "ICOHP_eV": [-0.62, -0.59], "ICOBI": [0.099, 0.091]}}], "broken_back_bonds_in_the_cell": 0}, "levels_eV": {"work_function_before_and_after": {"r²SCAN+rVV10": [4.5, 4.69], "RPBE": [4.26, 4.46], "rev-vdW-DF2": [4.74, 4.87]}, "its_change": {"r²SCAN+rVV10": 0.19, "RPBE": 0.2, "rev-vdW-DF2": 0.13}}, "other_structures": {"others_that_r²SCAN+rVV10_relaxed_to_within_0.01_to_0.2_eV_a_cell": 1, "some_with_other_sites_or_bonds (which needn't be the next lowest)": [{"r²SCAN+rVV10_energy_above_this_one_eV_a_cell": 0.0, "added_atoms": "1 I bonded to 3 Ag, in an hcp hollow. Broken bonds of the surface's own: 0."}, {"r²SCAN+rVV10_energy_above_this_one_eV_a_cell": 0.06, "added_atoms": "1 I bonded to 3 Ag. Broken bonds of the surface's own: 21. New ones: 21."}]}, "structure": {"about": "Relaxed in r²SCAN+rVV10, in Cartesian Å, and without its 36 deepest atoms.", "cell": [[9.985, 0.0, 0.0], [-4.993, 8.648, 0.0], [0.0, 0.0, 29.0]], "added": ["I 2.48 7.18 13.71"], "others": ["Ag 1.62 5.69 11.40", "Ag 6.61 0.03 11.40", "Ag 4.21 7.18 11.40", "Ag -0.86 4.29 11.37", "Ag 1.65 2.84 11.37", "Ag 6.64 2.88 11.37", "Ag -3.33 8.63 11.37", "Ag 4.13 1.42 11.36", "Ag 6.65 5.73 11.36", "Ag 9.15 1.44 11.36", "Ag -0.87 7.18 11.35", "Ag 4.16 4.28 11.35", "Ag 0.83 4.32 9.05", "Ag 5.82 1.40 9.05", "Ag 5.79 7.18 9.05", "Ag 0.83 7.18 9.04", "Ag 3.31 5.75 9.04", "Ag 3.31 8.62 9.04", "Ag 0.82 1.41 9.02", "Ag 8.30 2.86 9.02", "Ag 5.81 4.30 9.02", "Ag -1.67 8.63 9.02", "Ag 3.31 2.86 9.02", "Ag -1.67 5.74 9.02"]}, "second_search": {"method": "A random sample of series was searched again, twice as hard and from another seed, with the same DFT. The rest of this record is the first search's.", "lowest_structure_in_r²SCAN+rVV10": "The added atoms lie on the surface, and break none of its back bonds.", "mean_energy_of 1/2 I₂(g) → I(surface), eV": {"r²SCAN+rVV10": -1.84, "RPBE": -0.92, "rev-vdW-DF2": -1.49}, "change_of_the_work_function_eV": {"r²SCAN+rVV10": 0.19, "RPBE": 0.2, "rev-vdW-DF2": 0.13}}, "second_code": {"method": "r²SCAN+rVV10 single points on the same structures, in our DFT code and in VASP (600 eV), in eV. Both use one k-point, so they compare the codes and aren't converged values.", "1/2 I₂(g) → I(surface)": {"our DFT code": -2.06, "VASP": -2.04}}, "run_times": ["r²SCAN+rVV10 relaxation of the starting surface in our DFT code, with other functionals' single points (60 atoms): 1,035 s on 16 vCPUs (AMD EPYC).", "r²SCAN+rVV10 relaxations of a gas in our DFT code, with other functionals' single points, 6 runs (1 to 2 atoms): 29 to 745 s each on 8 vCPUs (AMD EPYC).", "relaxations with the treatment undone, on the learned potential PET-MAD-S (1.6): 20 s on 32 vCPUs (AMD EPYC).", "r²SCAN+rVV10 relaxations of the surfaces that products leave behind, in our DFT code, with other functionals' single points, 2 runs (59 to 60 atoms): 558 to 1,595 s each on 32 vCPUs (AMD EPYC).", "basin hopping on the learned potentials PET-MAD-XS and PET-MAD-S (1.6), 4 runs (61 atoms): 550 to 1,465 s each on 16 vCPUs (AMD EPYC, Intel Xeon).", "r²SCAN+rVV10 relaxations of a coverage's candidates in our DFT code, with other functionals' single points, 2 runs (61 atoms): 1,812 to 2,213 s each on 32 vCPUs (AMD EPYC).", "relaxations with a learned potential, and not DFT, 3 runs (61 atoms): 1 s each on one shared H100.", "single point with r²SCAN+rVV10 in our DFT code, 2 runs (60 to 61 atoms): 131 to 140 s each on 16 vCPUs (AMD EPYC)."]}